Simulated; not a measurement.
{"film": "amorphous Na₂Si₂O₅", "gas": "H₂O", "method": "Plane-wave PAW DFT in VASP 6.6.1, at Γ, in fixed periodic cells with one neutral molecule or atom of the gas. The learned potential PET-MAD-S 1.6, with D3, proposed the sites and paths, and chose the optimiser's steps. Any structure here was then relaxed on r²SCAN+rVV10's own forces, with a cutoff of 400 eV and VASP's standard PAW datasets for most non-metals. Those settings also gave the vibrations, and leave multiple bonds such as N₂'s about 1% too long. Energies are single points at those structures, with more accurate datasets and a cutoff of 600 eV, in r²SCAN+rVV10, rev-vdW-DF2, PBE0-D3(BJ) and r²SCAN. The last lacks long-range dispersion, and any of them may prefer another site or path than the first's. Spin is assumed to be absent. Energies have no zero-point or thermal term, unless they say so.", "cells": "The film is modelled by 6 periodic cells, with no surface, which were chosen from 8 for a low energy, a wide gap and few dangling bonds. First the learned potential PET-MAD-S 1.6 quenched them from the melt at a median of about 70 K/ps, with springs to keep hot anions from pairing. r²SCAN, in an earlier build of our DFT code, then aged each by keeping whichever of over 100 local disturbances lowered it, and r²SCAN+rVV10 relaxed it to zero stress. This case tried 5 of them, with their atoms relaxed again in VASP.", "check_against_measurements": "This case has no verdict of its own. r²SCAN+rVV10's medians, with zero-point energy, were compared with measurements by marks that were set beforehand. Plain, melt-quenched amorphous SiO₂ passes, against silica glass. For He, Ne, H₂, O₂, Ar and N₂ the barriers to diffusion are off by 0.11 eV (14%) on average, and the permeabilities, at 200 to 1,000 °C, by a factor of 5. With Kr too, the permeabilities' activation energies are off by 0.16 eV (19%). Ar's barriers are too high, and O₂'s and N₂'s too low. SiO₂ of ordinary density that was built by bond switching is too open: its permeabilities are about 30 times too high, and their activation energies just miss their mark of 25%. A looser set of four barriers to diffusion, whose real films may differ from these cells, is off by 44%, and misses its mark of 35%. He's in amorphous ZrSiO₄ is within 1%, and water's is too low by under 10% in SiO₂ and by about a quarter in porous SiCOH, but H₂'s in hydrogenated carbon is six times too high. Against membranes that probably have pores or defects, with no mark, the activation energies of He and H₂ in SiC:H are six to eight times too high, and in the most methylated SiCOH, He's is about 20% too high and CO₂'s a third of the measured one. So a deposited film may pass a gas far more easily than these cells do.", "known_errors": "These are of the barrier to permeation in r²SCAN+rVV10, with percentages of the values' mean size. A case's cells scatter by 0.42 eV (37%) on average, as a standard deviation, so a median of five is itself rough. In cells of 22 films, nearly all of light elements, eight k-points or single points in a second code (our DFT code) each moved it by under 0.01 eV (under 1%) on average. Relaxing at the final settings moved it by 0.02 eV (1%), mostly through one cell that fell by a fifth. In the learned potential, eight copies of the cell with one molecule lowered it by 0.04 eV (3%) on average, and by up to 0.12 eV, in the 20 that converged. A harder search from another seed gave the same value, to 0.03 eV, in 24 of 28 cells, a lower one in two, a higher one in one, and no path in one. ", "film_alone": {"atoms_in_a_cell": {"Na": 24, "O": 60, "Si": 24}, "density_g_per_cm3": 2.49, "median_gap_at_Γ_eV": {"r²SCAN+rVV10": 4.05, "rev-vdW-DF2": 3.43, "PBE0-D3(BJ)": 6.0, "r²SCAN": 4.17}}, "definitions": "A cell's path is the lowest that was found on which the gas can go on without end, in any one direction, through the periodic film. A window is a narrow place between two voids, and a top is a maximum of the energy along a path. The barrier to permeation is the highest top's energy minus the free gas's, and is negative where the whole path lies below that. The barrier to diffusion is that top's energy minus the cell's lowest site's, for a gas that has come to equilibrium among the sites. The gas has to stay whole, with no new covalent bond, though it may bind to a metal's ion, and H₂O, NH₃, HF and H₂ to any cation. Nothing here includes pinholes, cracks, grain boundaries, pores wider than a cell or transport after a reaction, any of which can carry far more in a real film. The potential searched the windows, dropping any hop in which the gas reacts, and it alone shows that a path joins up. DFT converged those of its tops that could be the highest, and their rivals, and then relaxed to both sides of the highest. A ring is a loop of the film's bonds at that top. The gas is followed in straight lines from the top to the minima on both sides, and may cross the smallest ring well before or after the top, which counts only if that ring is still whole. A larger ring is also named if one was found around the gas at the top. A top's lowest vibration is taken for the one along the path, and is left out. The gas's vibrations are harmonic, with the film held. One whose force constant is negative or under 0.05 eV/Å² is listed as soft, and is raised to that wherever it's used. The film's strain energy is that of its atoms as they stand, with the gas taken away, minus the relaxed film's. Two of the film's atoms count as bonded up to 0.33 Å beyond their covalent radii's sum, but not a metal to a metal, Si or Ge, nor two cations that only share an edge. A bond is listed as broken or made only if their distance also changes by more than 0.5 Å.", "cells_with_a_value": 5, "doubts": ["Some of these results are doubtful; see the notes after them."], "median_barrier_to_permeation_eV": {"r²SCAN+rVV10": 0.14, "rev-vdW-DF2": 0.38, "PBE0-D3(BJ)": 0.24, "r²SCAN": 0.34}, "methods_with_dispersion_agree_on_that": {"on_the_sign": true, "spread_eV": 0.24, "as_a_percent_of_r²SCAN+rVV10's": 171}, "median_barrier_to_diffusion_eV": {"r²SCAN+rVV10": 1.35, "rev-vdW-DF2": 1.39, "PBE0-D3(BJ)": 1.38, "r²SCAN": 1.38}, "r²SCAN+rVV10's_medians_with_the_gas's_zero-point_energy_eV": {"permeation": 0.23, "diffusion": 1.37}, "rough_permeability": {"about": "By transition-state theory at each cell's highest top alone: (kT/h) × (q_top/q_gas) × exp(−E/kT) × L²/(3V) ÷ RT. E is the barrier to permeation with no zero-point energy, L the path's repeat and V the cell's volume. q_top is the partition function of the gas's vibrations there, less the lowest, and q_gas the free ideal gas's in a unit volume, both from the bottoms of their wells. Every method takes r²SCAN+rVV10's vibrations. For a dilute gas, the flux through a film is this times the difference in pressure, divided by the thickness. It leaves out other paths and tops, tunnelling, the film's own motion and any change in the film on heating. It's therefore uncertain by a power of ten at best, and by many where the barrier is high, the film is cold or the cells differ. At 25 °C the median cell's lowest site would be half full at about 1e-8 Pa, above which the gas isn't dilute and this may not hold.", "median_log10_of_mol_per_m_s_Pa": {"25 °C": {"r²SCAN+rVV10": -19.3, "rev-vdW-DF2": -23.7, "PBE0-D3(BJ)": -21.1, "r²SCAN": -22.7}, "200 °C": {"r²SCAN+rVV10": -18.1, "rev-vdW-DF2": -20.9, "PBE0-D3(BJ)": -19.3, "r²SCAN": -20.3}, "400 °C": {"r²SCAN+rVV10": -17.5, "rev-vdW-DF2": -19.5, "PBE0-D3(BJ)": -18.3, "r²SCAN": -19.0}}, "r²SCAN+rVV10's_in_each_cell": {"25 °C": [-20.0, -18.3, -19.3, -11.5, -20.1], "200 °C": [-18.5, -17.5, -18.1, -13.2, -18.7], "400 °C": [-17.7, -17.1, -17.5, -14.0, -17.9]}}, "by_cell": {"cell 1": {"search": "The potential tried 70 windows and relaxed 125 hops among 118 sites, in 77,066 force calls. The path repeats after 16.4 Å. DFT was run at 4 of its 13 tops, and at 0 of rival paths.", "highest_top": {"energy_above_the_free_gas_eV": {"r²SCAN+rVV10": 0.17, "rev-vdW-DF2": 0.43, "PBE0-D3(BJ)": 0.26, "r²SCAN": 0.38}, "r²SCAN+rVV10": {"zero-point_energy_above_the_free_gas's_eV": 0.11, "gas's_wavenumbers_per_cm": [340, 380, 500, 720, 1150, 1690, 2620, 3730], "gas's_bonds_Å": [0.97, 1.027], "nearest_contacts_Å": "H···O 1.48, H···O 1.91, H···Na 2.18, H···O 2.23, H···Si 2.27, H···Na 2.33", "gas's_Bader_charge": -0.08, "from_its_centre_to_the_untouched_film's_nearest_atom_Å": 1.94, "film's_largest_move_Å": "O 0.75", "film's_strain_energy_eV": 0.75, "film's_bonds_changed": {"broken": {"Na–O": 4}, "made": {"Na–O": 1}}, "gas's_atoms_from_its_centre_Å": "O 0.04 -0.05 -0.04; H 0.03 0.92 -0.08; H -0.68 -0.15 0.68", "film's_atoms_within_4_Å_of_that_centre": "Na -1.61 -1.12 -1.03; Na 1.45 0.42 -1.86; Na 2.02 -0.49 1.22; O -1.76 0.17 1.65; O -0.33 2.39 1.10; O 2.05 1.78 0.29; Si -1.04 1.47 2.23; O 0.15 -2.48 -1.49; O 2.54 -1.47 -0.63; O -0.59 -0.54 -3.14; Si 1.05 3.09 0.61; Si 1.87 -2.63 -1.47; O 0.11 1.20 3.37; Si 0.15 -1.91 -3.05; Na -1.84 -1.85 2.71; O 1.82 -1.94 2.88"}}, "barrier_to_diffusion_eV": {"r²SCAN+rVV10": 1.33, "rev-vdW-DF2": 1.33, "PBE0-D3(BJ)": 1.34, "r²SCAN": 1.33}, "the_step_across_that_top_in_r²SCAN+rVV10": {"gas's_move_Å": 4.4, "film's_largest_move_Å": 0.6, "smallest_ring_found_that_the_gas_passes_through": "Na₄Si₂O₆", "top_above_the_minima_on_its_two_sides,_at_the_relaxations'_settings_eV": [1.24, 0.65]}}, "cell 2": {"search": "The potential tried 70 windows and relaxed 117 hops among 97 sites, in 76,357 force calls. The path repeats after 11.6 Å. DFT was run at 2 of its 16 tops, and at 7 of rival paths.", "highest_top": {"energy_above_the_free_gas_eV": {"r²SCAN+rVV10": 0.03, "rev-vdW-DF2": 0.27, "PBE0-D3(BJ)": 0.12, "r²SCAN": 0.24}, "r²SCAN+rVV10": {"it_is": "a converged saddle", "zero-point_energy_above_the_free_gas's_eV": 0.14, "gas's_wavenumbers_per_cm": [310, 390, 640, 710, 760, 1640, 3480, 3610], "gas's_bonds_Å": [0.971, 0.978], "nearest_contacts_Å": "H···O 1.58, H···O 1.70, O···Na 2.22, H···Si 2.39, H···O 2.39, H···Si 2.48", "gas's_Bader_charge": -0.06, "from_its_centre_to_the_untouched_film's_nearest_atom_Å": 2.21, "film's_largest_move_Å": "O 0.35", "film's_strain_energy_eV": 0.59, "film's_bonds_changed": "none", "gas's_atoms_from_its_centre_Å": "O 0.05 0.04 0.00; H -0.40 -0.43 -0.73; H -0.46 -0.14 0.80", "film's_atoms_within_4_Å_of_that_centre": "Na 1.69 1.54 -0.09; O -0.78 -0.03 2.34; O -0.89 -1.15 -2.20; O 0.80 1.17 -2.26; Na -0.76 2.39 -0.93; O 0.32 -2.69 -0.41; Na 2.23 -1.61 0.61; O -0.15 2.46 1.42; Si 0.32 -0.15 -2.99; Si -0.55 1.62 2.67; Si 0.16 -2.47 -2.05; O 1.37 -1.50 -2.71; O 0.13 -2.61 2.17; Si -0.34 -1.39 3.11; O 3.38 -0.10 -0.73; Si -0.19 -3.63 0.85; O -2.43 1.52 -2.58; Na -3.15 -1.41 -1.79; O 2.80 0.26 2.72"}}, "barrier_to_diffusion_eV": {"r²SCAN+rVV10": 1.35, "rev-vdW-DF2": 1.4, "PBE0-D3(BJ)": 1.38, "r²SCAN": 1.38}, "the_step_across_that_top_in_r²SCAN+rVV10": {"gas's_move_Å": 3.2, "film's_largest_move_Å": 1.4, "smallest_ring_found_that_the_gas_passes_through": "NaSi₅O₆", "top_above_the_minima_on_its_two_sides,_at_the_relaxations'_settings_eV": [0.62, 0.82]}}, "cell 3": {"search": "The potential tried 70 windows and relaxed 135 hops among 110 sites, in 80,092 force calls. The path repeats after 11.7 Å. DFT was run at 5 of its 10 tops, and at 1 of rival paths.", "highest_top": {"energy_above_the_free_gas_eV": {"r²SCAN+rVV10": 0.14, "rev-vdW-DF2": 0.4, "PBE0-D3(BJ)": 0.24, "r²SCAN": 0.34}, "r²SCAN+rVV10": {"it_is": "a converged saddle", "zero-point_energy_above_the_free_gas's_eV": 0.09, "gas's_wavenumbers_per_cm": [300, 410, 520, 790, 1110, 1650, 2320, 3750], "gas's_bonds_Å": [0.967, 1.043], "nearest_contacts_Å": "H···O 1.43, H···O 1.84, O···Na 2.10, H···Si 2.28, H···O 2.50, H···Si 2.68", "gas's_Bader_charge": -0.09, "from_its_centre_to_the_untouched_film's_nearest_atom_Å": 1.18, "film's_largest_move_Å": "O 1.10", "film's_strain_energy_eV": 1.36, "film's_bonds_changed": {"broken": {"Na–O": 3}, "made": {"Na–O": 5}}, "gas's_atoms_from_its_centre_Å": "O 0.00 -0.03 0.06; H -0.51 -0.37 -0.68; H 0.53 0.78 -0.33", "film's_atoms_within_4_Å_of_that_centre": "Na 0.91 -0.42 1.91; O 1.16 1.89 -0.97; O -1.21 -1.08 -2.23; O 0.48 -2.64 -1.01; Si -0.14 2.56 -1.60; O -0.21 -2.56 1.60; O -1.03 0.71 2.81; O -1.00 1.53 -2.59; O -1.17 2.95 -0.38; Na 2.46 -1.70 -1.43; O 2.23 -2.35 0.78; Si 0.83 -3.21 0.50; O 1.34 1.85 2.50; Si -0.68 -2.61 -2.14; Si -1.06 0.12 -3.38; O -2.86 1.79 1.23; Na -2.89 -2.14 0.11; Si -2.62 0.68 2.38; O -3.01 -0.83 1.94; Si -0.18 2.11 3.15; Na 3.01 1.42 -1.91; Si -1.99 3.17 0.97"}}, "barrier_to_diffusion_eV": {"r²SCAN+rVV10": 1.52, "rev-vdW-DF2": 1.58, "PBE0-D3(BJ)": 1.57, "r²SCAN": 1.54}, "the_step_across_that_top_in_r²SCAN+rVV10": {"gas's_move_Å": 2.8, "film's_largest_move_Å": 1.5, "smallest_ring_found_that_the_gas_passes_through": "NaSi₆O₇", "top_above_the_minima_on_its_two_sides,_at_the_relaxations'_settings_eV": [0.75, 0.31]}}, "cell 4": {"search": "The potential tried 71 windows and relaxed 77 hops among 92 sites, in 56,407 force calls. The path repeats after 10.7 Å. DFT was run at 2 of its 11 tops, and at 2 of rival paths.", "highest_top": {"energy_above_the_free_gas_eV": {"r²SCAN+rVV10": -0.33, "rev-vdW-DF2": -0.28, "PBE0-D3(BJ)": -0.33, "r²SCAN": -0.15}, "r²SCAN+rVV10": {"it_is": "a converged saddle", "zero-point_energy_above_the_free_gas's_eV": 0.1, "gas's_wavenumbers_per_cm": [220, 320, 590, 660, 990, 1570, 2830, 3790], "gas's_bonds_Å": [0.966, 1.014], "nearest_contacts_Å": "H···O 1.53, O···Na 2.21, H···O 2.25, H···Na 2.46, H···O 2.54, H···Si 2.70", "gas's_Bader_charge": -0.06, "from_its_centre_to_the_untouched_film's_nearest_atom_Å": 1.45, "film's_largest_move_Å": "Na 1.72", "film's_strain_energy_eV": 0.91, "film's_bonds_changed": {"broken": {"Na–O": 6}, "made": {"Na–O": 5}}, "gas's_atoms_from_its_centre_Å": "O -0.01 0.00 -0.06; H 0.55 -0.65 0.38; H -0.34 0.64 0.65", "film's_atoms_within_4_Å_of_that_centre": "Na 0.38 1.05 -1.97; O -0.92 1.79 1.48; O 0.53 -0.89 2.62; O 1.79 -0.69 -2.22; Na -0.20 -2.90 1.01; O -1.91 -1.64 2.00; Na -2.49 2.02 -0.27; O -0.74 2.93 -1.36; Na -2.46 -2.30 -0.38; Si 3.07 -0.14 -1.49; O 1.97 -2.73 0.71; Si -1.03 -1.03 3.14; Na 2.99 1.41 1.16; O 3.49 -0.61 0.05; O 2.98 1.50 -1.28; Si -2.03 1.51 2.56; Na 1.53 -2.86 -1.59; O -0.53 -3.43 -1.02; Na -0.23 3.83 0.69; Si 3.28 -1.94 1.02"}}, "barrier_to_diffusion_eV": {"r²SCAN+rVV10": 1.01, "rev-vdW-DF2": 0.74, "PBE0-D3(BJ)": 0.92, "r²SCAN": 1.0}, "the_step_across_that_top_in_r²SCAN+rVV10": {"gas's_move_Å": 3.2, "film's_largest_move_Å": 1.6, "smallest_ring_found_that_the_gas_passes_through": "Na₄Si₂O₆", "top_above_the_minima_on_its_two_sides,_at_the_relaxations'_settings_eV": [0.67, 0.33]}}, "cell 5": {"search": "The potential tried 70 windows and relaxed 141 hops among 109 sites, in 73,719 force calls. The path repeats after 11.6 Å. DFT was run at 3 of its 21 tops, and at 3 of rival paths.", "highest_top": {"energy_above_the_free_gas_eV": {"r²SCAN+rVV10": 0.16, "rev-vdW-DF2": 0.38, "PBE0-D3(BJ)": 0.27, "r²SCAN": 0.38}, "r²SCAN+rVV10": {"it_is": "a converged saddle", "zero-point_energy_above_the_free_gas's_eV": 0.12, "gas's_wavenumbers_per_cm": [270, 390, 720, 760, 860, 1690, 3290, 3300], "gas's_bonds_Å": [0.986, 0.989], "nearest_contacts_Å": "H···O 1.60, H···O 1.62, O···Na 2.11, H···Na 2.51, H···Si 2.53, H···O 2.56", "gas's_Bader_charge": -0.08, "from_its_centre_to_the_untouched_film's_nearest_atom_Å": 0.4, "film's_largest_move_Å": "Na 1.77", "film's_strain_energy_eV": 0.96, "film's_bonds_changed": {"broken": {"Na–O": 4}, "made": {"Na–O": 4}}, "gas's_atoms_from_its_centre_Å": "O 0.03 0.01 0.06; H -0.93 -0.17 -0.04; H 0.40 -0.04 -0.86", "film's_atoms_within_4_Å_of_that_centre": "Na 2.01 0.62 0.50; O -2.38 -0.65 -0.53; O 1.31 0.24 -2.18; O -1.78 1.32 1.86; O 0.52 2.64 1.12; O -0.69 -2.60 -1.28; Na -1.99 0.81 -2.34; Na -2.51 -0.73 1.84; Si -2.23 -2.19 -0.84; Si -1.13 2.72 1.54; O 3.10 -1.39 0.63; Na 0.20 -1.44 -3.22; Na -3.51 1.18 0.14; Na 2.97 -1.52 -1.72; Si 1.83 1.54 -2.91; O -1.79 3.35 0.07; O 2.36 2.66 -1.79; O 2.85 0.25 2.76"}}, "barrier_to_diffusion_eV": {"r²SCAN+rVV10": 1.37, "rev-vdW-DF2": 1.39, "PBE0-D3(BJ)": 1.41, "r²SCAN": 1.39}, "the_step_across_that_top_in_r²SCAN+rVV10": {"gas's_move_Å": 3.9, "film's_largest_move_Å": 2.1, "smallest_ring_found_that_the_gas_passes_through": "Na₄Si₂O₆", "top_above_the_minima_on_its_two_sides,_at_the_relaxations'_settings_eV": [0.55, 1.27]}}}, "notes_on_the_results": {"doubts": ["The gas broke up or bonded to the film in 32 of the learned potential's 1238 relaxations to a site, and in r²SCAN+rVV10's runs at 1 of 46 sites and tops. Those runs are left out. Many starts force it into tight places, so that share isn't a likelihood. Such a reaction could hold it more tightly, or carry it through in another form. A path also has to go round any hop in which it reacts, which can make the barrier far higher.", "In cell 1, r²SCAN+rVV10 confirmed no saddle at 1 of the path's tops, and slid well aside and below the proposal there, so the value may be too low.", "The search in cell 1 stopped at its limit, so a lower path is more likely to have been missed there.", "The search in cell 2 stopped at its limit, so a lower path is more likely to have been missed there.", "In cell 3, r²SCAN+rVV10 confirmed no saddle at 1 of the path's tops, and slid well aside and below the proposal there, so the value may be too low.", "The search in cell 3 stopped at its limit, so a lower path is more likely to have been missed there.", "The search in cell 4 stopped at its limit, so a lower path is more likely to have been missed there.", "The search in cell 5 stopped at its limit, so a lower path is more likely to have been missed there."]}, "run_times": ["r²SCAN+rVV10 relaxation and vibrations of the free gas, in VASP (3 atoms): 507 s on 16 vCPUs (Intel Xeon).", "single points in r²SCAN+rVV10, then rev-vdW-DF2, then r²SCAN, then PBE0-D3(BJ), in VASP, 16 runs (3 to 111 atoms): 158 to 2,031 s each on 16 vCPUs (AMD EPYC, Intel Xeon).", "r²SCAN+rVV10 relaxation of the film alone, in VASP, 14 runs (108 atoms): 309 to 1,586 s each on 16 vCPUs (AMD EPYC, Intel Xeon).", "the search for sites and paths with the learned potential PET-MAD-S 1.6, 5 runs (111 atoms): 8,928 to 11,911 s each on 16 vCPUs (AMD EPYC).", "r²SCAN+rVV10 relaxation of the gas at a site, in VASP, 17 runs (111 atoms): 308 to 1,066 s each on 16 vCPUs (AMD EPYC, Intel Xeon).", "r²SCAN+rVV10 search for the saddle at a top, in VASP, 29 runs (111 atoms): 551 to 7,965 s each on 16 vCPUs (AMD EPYC, Intel Xeon).", "r²SCAN+rVV10 relaxations from both sides of the highest top, in VASP, 5 runs (111 atoms): 2,233 to 6,678 s each on 16 vCPUs (AMD EPYC, Intel Xeon).", "single points in r²SCAN+rVV10, in VASP, 10 runs (108 atoms): 251 to 431 s each on 16 vCPUs (AMD EPYC, Intel Xeon).", "r²SCAN+rVV10 vibrations of the gas in the held film, in VASP, 10 runs (111 atoms): 1,331 to 2,574 s each on 16 vCPUs (AMD EPYC, Intel Xeon)."]}